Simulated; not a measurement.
{"formula": "RbUNbO6", "space_group": "Imma", "property": "effective masses", "method": {"name": "r²SCAN without spin–orbit coupling or phonons, as the bare bands' conductivity masses, averaged over each edge's carriers at 300 K", "program": "The DFT code and BoltzTraP2 26.3.1"}, "notes": ["A carrier's mass is the harmonic mean over directions.", "The distance to the next band is the least at one k-point, among the states within 0.1 eV of the edge.", "A density-of-states mass gives the effective density of states at 300 K, and can lie under the conductivity mass where a band isn't parabolic.", "Values are capped at 50 mₑ. A heavier mass is only rough, and the interpolation's noise can make it far too light.", "In reality an actinide's 5f bands are much changed by spin–orbit coupling and by correlation, which are left out, so the figures for any edge that is made of them are only a rough guide.", "Coordinates of k are in the reciprocal axes of the conventional cell.", "The remaining notes are on the crystal's structure and ground state.", "Where empty 5f levels set the gap, that in r²SCAN can be far narrower than a hybrid functional's, and we haven't tested it against measurement.", "With spin–orbit coupling a gap in r²SCAN is usually too narrow, so it needn't be nearer the real one than the gap without."], "caution": "Some of these results are doubtful; see the notes after them.", "structure": {"cell": {"a": 7.437, "b": 7.843, "c": 10.722}, "sites": [["Rb", "4e", 0, 0.25, 0.6012], ["U", "4a", 0, 0, 0], ["Nb", "4c", 0.25, 0.25, 0.25], ["O", "4e", 0, 0.25, 0.3049], ["O", "4e", 0, 0.25, 0.9254], ["O", "16j", 0.1969, 0.0688, 0.1247]], "relaxed_in": "r²SCAN", "starting_structure": "a calculated one from the Alexandria database"}, "values": {"electron_mass_mₑ": 26, "electron_masses_by_direction_mₑ": {"along b": 8.9, "along a": "over 50", "along c": "over 50"}, "electron_density_of_states_mass_mₑ": 21, "effective_density_of_conduction_states_at_300_K_per_cm3": 2.5e+21, "conduction_bottom_at": "zone-boundary point k = (0, 0, 1)", "distance_to_the_next_conduction_band_eV": 0.0, "hole_mass_mₑ": 2.6, "hole_masses_by_direction_mₑ": {"along c": 2.1, "along b": 2.5, "along a": 4.0}, "hole_density_of_states_mass_mₑ": 6.4, "effective_density_of_valence_states_at_300_K_per_cm3": 4.1e+20, "valence_top_at": "zone-boundary point k = (0, 0, 1)", "distance_to_the_next_valence_band_eV": 0.0}, "ground_state": {"method": "r²SCAN", "program": "dft", "energy_above_hull_meV_per_atom": 31, "magnetic_order": "none"}, "notes_on_the_results": {"notes": ["Electrons, whose edge lies at the zone-boundary point k = (0, 0, 1): 8.87 mₑ along b, 540 along a and 3300 along c, with a harmonic mean of 26.1. Their density-of-states mass, with all bands and valleys, is 21.3 mₑ. At the edge's own wavevector, the next band lies 0.14 eV higher. Among the states within 0.1 eV of the edge, that vertical distance falls to zero."], "on_the_method": {"known_error": "We have no test on bands as narrow as its electrons', whose masses depend strongly on the functional, and whose real carriers often hop as small polarons."}}, "run_times": {"this_property": ["r²SCAN single point with band energies, 5 runs (18 atoms, 3×3×3 k-mesh): from 5 s (bands at 38 k-points) to 23 s (bands at 257 k-points) on 16 vCPUs, summing to 74 s.", "r²SCAN single point with band energies, 2 runs (18 atoms, 3×3×3 k-mesh): 11 s (bands at 1 k-point) and 22 s (bands at 25 k-points) on 4 vCPUs (Intel Xeon).", "BoltzTraP2, band interpolation and Boltzmann transport (18 atoms, 8 bands, 526 irreducible k-points): 12 s on 4 vCPUs (AMD EPYC).", "Together these used 23 vCPU-minutes."]}}